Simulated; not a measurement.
{"formula": "WSe2", "space_group": "R3m", "property": "point defect", "of": {"defect": "Ta on W's site"}, "method": {"name": "r²SCAN+rVV10 supercell at one k-point, searched from several starting structures in PBEsol, corrected for its size, and set against HSE06's band edges", "program": "VASP 6.6.1, with our DFT code for the band edges and the permittivity, and pydefect 0.10.1 for the correction", "known_error": "Twenty-four acceptors' levels were 0.26 eV from measured ones on average, and mostly too deep; formation energies were 0.5 eV off for Schottky and Frenkel pairs, nearly all in halides, and a like calculation of neutral oxygen vacancies was 0.8 eV off."}, "notes": ["Charges from +2 to −1 were calculated, in a supercell of 48 atoms whose images lie 10.1 Å apart. There, at one mean-value k-point, away from Γ, VASP relaxed twelve defect structures with PBEsol, and then, with r²SCAN+rVV10, the best at each charge that the defect held. A relaxation stops, often at its first step in the second functional, once it is predicted to gain under 4 meV more in the first or 8 meV in the second, and that gain is counted. One that runs out of steps may have up to 50 meV left. The size correction (after Kumagai and Oba) uses a static permittivity of 6.3 to 14.6 by axis.", "Where Ta has a partly filled d or f shell, its levels are less sure, since r²SCAN misplaces such a shell.", "Each charge's spin was chosen at a k-point that splits degenerate levels, and in PBEsol unless another came close there, so a higher one may be the true one. Only the nearest neighbours are listed, so longer bonds may be left out.", "Spin–orbit coupling is left out, though it is strong in the 5d shell of Ta, so any level or spin that involves that shell is less sure.", "The remaining notes are on the crystal's structure and ground state.", "The gap in r²SCAN+rVV10 is typically 20 to 30% too narrow, by our tests.", "With spin–orbit coupling a gap in r²SCAN+rVV10 is usually too narrow, so it needn't be nearer the real one than the gap without."], "caution": "Some of these results are doubtful; see the notes after them.", "structure": {"cell": {"a": 3.302, "c": 19.741}, "sites": [["W", "3a", 0, 0, 0], ["Se", "3a", 0, 0, 0.2491], ["Se", "3a", 0, 0, 0.4177]], "relaxed_in": "r²SCAN+rVV10", "starting_structure": "a calculated one from the Alexandria database"}, "values": {"host_band_gap_eV": 1.54, "stable_charges": [0, -1], "transition_levels": [{"charges": "0/-1", "above_valence_band_eV": 0.09, "below_conduction_band_eV": 1.45, "kind": "shallow acceptor"}], "formation_energy_with_fermi_level_at_valence_band_top_eV": {"0": 0.17, "-1": 0.27}, "formation_energy_with_fermi_level_in_mid_gap_eV": -0.51, "growth_for_these_energies": {"favours_the_defect": "most", "chemical_potentials_from_elements_at_0_K_eV": {"Ta": -0.99, "W": 0.0}, "in_equilibrium_with": ["solid TaWSe₄ from our own calculations"]}}, "ground_state": {"method": "r²SCAN+rVV10", "program": "our DFT code", "energy_above_hull_meV_per_atom": 0, "magnetic_order": "none"}, "notes_on_the_results": {"notes": ["Aligned by the mean electrostatic potential, HSE06's valence-band top lies 0.18 eV below r²SCAN+rVV10's, and its conduction-band bottom 0.20 eV above r²SCAN+rVV10's, whose gap is 1.16 eV with the supercell's settings. These values leave out spin–orbit coupling, which narrows the ground state's gap by 0.15 eV. Unless it is said below, a deep level stays put while those edges move, so its depth changes by that edge's shift.", "The level (0/−1) is shallow: no deeper state of its hole was found by a search that began in PBEsol, and a hydrogen-like model with a calculated band mass of 0.84 free-electron masses binds it by roughly 0.094 eV.", "At a charge of −1, it has 6 Se at 2.57 Å, where W had 6 Se at 2.53 Å.", "With the Fermi level at the valence-band top, the formation energy is 0.82 eV at a charge of +1. By these runs that charge is never stable, and in a larger cell the defect may not keep it.", "With the Fermi level less than 1.28 eV below the conduction-band bottom its energy is below zero, so it would form until it had pushed the Fermi level back."]}, "run_times": {"this_property": ["Our DFT code, r²SCAN single point, 2 runs (3 atoms): 5 s (196 k-points) and 8 s (722 k-points) on 4 vCPUs (AMD EPYC).", "Our DFT code, r²SCAN single point with band energies, 4 runs (3 atoms): from 5 s (196 k-points, bands at 26 k-points) to 8 s (196 k-points, bands at 112 k-points) on 4 vCPUs (AMD EPYC), summing to 24 s.", "Our DFT code, HSE06 single point with band energies (3 atoms, 256 k-points, bands at 4 k-points): 21 s on 16 vCPUs (AMD EPYC).", "Our DFT code, r²SCAN DFPT Γ-point phonons, permittivity and Born charges with their ground state (3 atoms, 256 k-points, further k-points of its own for the field's response): 15 s on 4 vCPUs (AMD EPYC).", "pydefect, finite-size charge corrections, 13 runs: 2 to 3 s each on 4 vCPUs (Intel Xeon), summing to 30 s.", "Its runs, timed or not, include those on the perfect crystal, and any on an element, but not those behind its hull of competing phases."]}}